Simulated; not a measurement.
{"formula": "SrFeNiP2", "space_group": "I-4m2", "property": "orbital make-up of the electronic states", "method": {"name": "r²SCAN, with Löwdin's projections of the states", "program": "our DFT code", "known_error": "In our tests on 61 crystals, our DFT code and VASP agreed within 0.05 eV on a centre and 1 point on a share nine times in ten, but another choice of orbitals often changes a share by 10 to 60% of itself, and typically moves a centre by 0.1 eV, or by 0.3 for an early metal's d and 0.7 for a metal's p."}, "notes": ["Our DFT code projects the states on free atoms' orbitals, made orthogonal by Löwdin's method, and our own script averages over energy, so counts and shares are approximate.", "A shell's centre is the mean energy of the middle 80% of its filled states, over all its element's atoms, and its marks are the means around their 10% and 90% points. Its count includes its share of the bonds, so a formally empty shell has one too.", "Energies are from the Fermi level, and states are counted down to −12 eV, or −17 for P 3p. A shell may have gaps between its marks, so its centre is a mean and needn't be a level. Weight in a distant band can pull a mark far out, and the centre too.", "Densities of states are of both spins, and are converged to about 5%, except beside narrow peaks and in dips. Those at the Fermi level are averaged over about 0.1 eV, so beside a steep edge they take in its tail.", "The rest of the states lies in shells that aren't named, such as most elements' outer s, or in no orbital, as between the atoms. Most metals' empty p shells aren't projected on, so their neighbours' counts and shares take in part of that weight.", "The empty d shell of Sr is projected on for the shares, and not for the counts.", "The d shell of Sr is wide enough to take in part of the neighbours' states, so its weight at the Fermi level can be too high.", "The remaining notes are on the crystal's structure and ground state.", "r²SCAN can give a metal moments that are too large, or that the real one lacks, and can choose the wrong order."], "values": {"filled_shells": {"Fe 3d": {"electrons_per_atom": 6.9, "centre_eV": -2.72, "lower_mark_eV": -4.9, "upper_mark_eV": -0.8}, "Ni 3d": {"electrons_per_atom": 8.9, "centre_eV": -2.4, "lower_mark_eV": -4.4, "upper_mark_eV": -0.9}, "P 3p": {"electrons_per_atom": 4.1, "centre_eV": -4.02, "lower_mark_eV": -5.8, "upper_mark_eV": -1.1}}, "states_at_the_fermi_level_per_eV_per_atom": 0.39, "mean_states_per_eV_per_atom_in_ranges_from_the_fermi_level": {"−1.5 to 0 eV": 0.7, "−0.3 to 0 eV": 0.54, "0 to 0.3 eV": 0.36, "0 to 1.5 eV": 0.54}, "shares_at_the_fermi_level_percent": {"P 3p": 30, "Fe 3d": 25, "Ni 3d": 24, "Sr 4d": 11, "the rest": 9}, "states_at_the_fermi_level_per_eV_per_atom_of_its_element": {"Sr 4d": 0.21, "Fe 3d": 0.49, "Ni 3d": 0.46, "P 3p": 0.29}}, "structure": {"cell": {"a": 3.858, "c": 11.53}, "sites": [["Sr", "2a", 0, 0, 0], ["Fe", "2c", 0, 0.5, 0.25], ["Ni", "2d", 0, 0.5, 0.75], ["P", "4e", 0, 0, 0.3496]], "relaxed_in": "r²SCAN", "starting_structure": "a calculated one from the Alexandria database"}, "ground_state": {"method": "r²SCAN", "program": "our DFT code", "energy_above_hull_meV_per_atom": 0, "magnetic_order": "antiferromagnetic"}, "notes_on_the_results": {"notes": ["Within 1.5 eV of the Fermi level the density of states, per eV and atom and averaged over about 0.1 eV, is highest (1.47) at −1.15 eV. It stays above half of that from −1.28 to −0.88 eV. Within 1.5 eV of the Fermi level it is lowest (0.36) at +0.15 eV."]}, "run_times": {"this_property": ["Our DFT code, r²SCAN single point with density of states, 2 runs (10 atoms, 7×7×7 k-mesh, 2,028-point k-mesh for the density of states, spin-polarised): 56 to 63 s each on 16 vCPUs (AMD EPYC).", "Of these, the runs added for the analysis of the shells (methods run: r²SCAN) used 17 vCPU-minutes.", "Of these, the runs added for the analysis of the Fermi level (methods run: r²SCAN) used 15 vCPU-minutes.", "A calculation may also rest on runs that weren't added for it."]}}